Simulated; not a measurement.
{"formula": "TaV2", "space_group": "Fd-3m", "property": "the elastic constants, and the bulk, shear and Young's moduli", "method": {"name": "small strains, starting from the crystal as relaxed in rev-vdW-DF2", "program": "VASP 6.6.1", "run_in": "rev-vdW-DF2", "as_run": ["VASP strained the relaxed crystal, in rev-vdW-DF2."], "in_general": "The cell is strained slightly along each independent direction, its atoms are relaxed, and the elastic constants are read from the stresses, in the ground state's own method and magnetic order. The moduli are Hill's means for a dense polycrystal at 0 K. They say how a perfect crystal gives at first, and nothing of when it yields or breaks. Our DFT code, VASP or ABINIT gives the forces and stresses, and our own scripts fit the constants to them. Outside our DFT code they also relax the atoms, and they correct VASP's stress for its cutoff."}, "notes": ["VASP strained the relaxed crystal, in rev-vdW-DF2."], "values": {"bulk_modulus_in_GPa": 203, "shear_modulus_in_GPa": 35, "Young's_modulus_in_GPa": 98}, "structure": {"origin_choice": 2, "cell": {"a": 7.087}, "sites": [["Ta", "8a", 0.125, 0.125, 0.125], ["V", "16d", 0.5, 0.5, 0.5]], "relaxed_in": "rev-vdW-DF2", "starting_structure": "a measured one from the Crystallography Open Database"}, "notes_on_the_results": {"notes": ["Elastic constants in GPa (atoms relaxed under strains of about 2%): C₁₁ = 260, C₁₂ = 175, C₄₄ = 29.9.", "A polycrystal, by Hill's mean: bulk modulus 203 GPa, shear modulus 34.6 GPa, Young's modulus 98.2 GPa, Poisson's ratio 0.42."]}, "run_times": {"this_calculation": ["The learned potential PET-OMat, finite-difference Hessian to precondition DFT's relaxation, 2 runs (6 atoms): 7 s each on 4 vCPUs (Intel Xeon).", "VASP, rev-vdW-DF2 relaxation in a fixed cell for the elastic constants, 2 runs (6 atoms, 14×14×14 k-mesh, 2 steps): 6.6 to 8.3 min each on 16 vCPUs (Intel Xeon).", "Together these used 4.0 vCPU-hours."]}}